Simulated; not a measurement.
{"formula": "Ag2SbPS4", "space_group": "Cm", "property": "band gap under pressure", "method": {"name": "r²SCAN, from cells of slightly less and more volume with the shape and atoms relaxed, at 0 K", "program": "dft", "known_error": "In our tests of r²SCAN on nine mostly stiff crystals without moments, the gap's dE/d ln V was on average 1.0 eV from the measured one and its dE/dP 7 meV per GPa, though a soft crystal's error per GPa can be many times that."}, "notes": ["The slopes leave out spin–orbit coupling, which can change them.", "The remaining notes are on the crystal's structure and ground state.", "r²SCAN puts Cu's and Ag's filled d levels too high, so such a compound's gap is typically 0.6 to 1.1 eV too narrow, and can close."], "caution": "Some of these results are doubtful; see the notes after them.", "values": {"gap_slope_with_pressure_meV_per_GPa": null, "gap_slope_with_log_volume_eV": null, "least_direct_gap_slope_with_log_volume_eV": null, "hydrostatic_bulk_modulus_GPa": 20.1}, "structure": {"cell": {"a": 11.974, "b": 7.277, "c": 9.478, "beta": 115.66}, "sites": [["Ag", "2a", 0, 0, 0], ["Ag", "2a", 0.5009, 0, 0.2618], ["Ag", "4b", 0.2141, 0.2974, 0.0863], ["Sb", "4b", 0.342, 0.2543, 0.6052], ["P", "2a", 0.0246, 0, 0.4116], ["P", "2a", 0.4226, 0, 0.9829], ["S", "2a", 0.1238, 0, 0.2771], ["S", "2a", 0.5519, 0, 0.8869], ["S", "2a", 0.6827, 0, 0.5262], ["S", "2a", 0.9996, 0, 0.7329], ["S", "4b", 0.3139, 0.2325, 0.8827], ["S", "4b", 0.3964, 0.2749, 0.3448]], "relaxed_in": "r²SCAN", "starting_structure": "a calculated one from the Alexandria database"}, "ground_state": {"method": "r²SCAN", "program": "dft", "energy_above_hull_meV_per_atom": 71, "band_gap_eV": 1.4, "band_gap_with_spin_orbit_eV": 1.36, "magnetic_order": "none"}, "notes_on_the_results": {"notes": ["With 2% less and more volume (steps of 0.02 in ln V), and the shape and atoms relaxed, the pressure changes by +0.34 and −0.47 GPa, which is a bulk modulus of 20.1 GPa. Each 1% of volume changes a by 0.82%, b by 0.24% and c by 0.30%, and the angles too.", "The r²SCAN gap changes by −54 meV when squeezed and by +31 meV when stretched. Those make no single slope. The squeezed side alone gives a dE/d ln V of 2.70 eV and the stretched side 1.53, and neither counts as a result.", "The least direct gap changes by −73 meV when squeezed and by +45 meV when stretched. Those make no single slope. The squeezed side alone gives a dE/d ln V of 3.64 eV and the stretched side 2.25, and neither counts as a result.", "Its elastic constants didn't settle whether the structure is mechanically stable, and these results are for it with its symmetry kept.", "The remaining notes are on the crystal's structure and ground state.", "Started from a learned potential's guess instead, DFT relaxes the crystal into another form, with space group Cm and 23.04 Å³ per atom, which is 4 meV per atom lower."]}, "run_times": {"this_property": ["r²SCAN relaxation in a fixed cell, 9 runs (16 atoms, 100 k-points): from 27 s (4 steps) to 61 s (9 steps) on 16 vCPUs (AMD EPYC), summing to 6.0 min.", "r²SCAN single point with band energies, 3 runs (16 atoms, 30 k-points): from 11 s (bands at 37 k-points) to 17 s (bands at 58 k-points) on 16 vCPUs (AMD EPYC), summing to 41 s.", "Together these used 1.8 vCPU-hours."]}}